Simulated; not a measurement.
{"formula": "SrCa2YRh", "space_group": "P4/mmm", "property": "optical response and colour of a metal", "method": {"name": "r²SCAN", "program": "dft", "known_error": "In our tests on 21 metals, its reflectance near 633 nm missed the measured one by 4 percentage points in the median, but by 19 to 28 in copper, TiN and AuAl₂, and in an earlier test by 38 in VN."}, "notes": ["The spectrum is that of independent particles, without local fields or spin–orbit coupling. The free electrons' damping isn't calculated, but taken as 0.1 eV. The transitions between bands are smeared by 0.1 eV, and their lifetimes, which would smooth peaks and dips, are left out.", "A reflectance is a flat surface's at normal incidence, and the colour is that of its mirror reflection in daylight. They and ε are means over polarisations. The film is free-standing and has that mean ε, and the sunlight is AM1.5G. The sphere is far smaller than the wavelength, and a value for a range is a mean over photon energy.", "The lowest plasmon is taken as the first energy at which ε₁ rises through zero with an ε₂ under 2, or under 5 if that zero is sharp. The strongest peak of energy loss can lie far higher. Over 8 eV ε₁ often grazes zero, so the plasmon can be many eV wide, and another zero could have counted. Its energy hasn't been tested against measurement."], "structure": {"cell": {"a": 5.718, "c": 5.372}, "sites": [["Sr", "1a", 0, 0, 0], ["Ca", "2e", 0, 0.5, 0.5], ["Y", "1c", 0.5, 0.5, 0], ["Rh", "1d", 0.5, 0.5, 0.5]], "relaxed_in": "r²SCAN", "starting_structure": "a calculated one from the Alexandria database"}, "values": {"unscreened_plasma_energy_of_free_electrons_eV": 3.12, "polarisation_of_plasmon_and_onset": "none, as they are those of the mean ε", "lowest_plasmon_eV": 9.63, "interband_onset_eV": null, "reflectance_percent": {"450 nm": 54, "550 nm": 53, "633 nm": 53, "650 nm": 52}, "permittivity_at_633_nm": {"ε1": -3.4, "ε2": 11}, "interband_ε2": {"0.5 eV": 36, "0.75 eV": 42, "1 eV": 27, "1.25 eV": 23, "1.5 eV": 15, "2 eV": 11, "3 eV": 6.4, "5 eV": 2.0}, "plasmonic_quality_−ε1/ε2_at_633_nm": 0.3, "colour_CIELAB": {"L*": 78, "a*": 0, "b*": 0, "C*": 1}, "sunlight_absorbed_by_an_opaque_piece_percent": 42, "daylight_through_a_10_nm_film_percent": 40, "width_of_hyperbolic_range_eV": 0.0, "absorption_of_a_small_sphere_in_water_um2_per_um3": {"400 to 700 nm": 35, "700 to 1350 nm": 7.8}, "mean_interband_ε2_from_800_to_2500_nm": 28}, "ground_state": {"method": "r²SCAN", "program": "dft", "energy_above_hull_meV_per_atom": 95, "magnetic_order": "none"}, "notes_on_the_results": {"notes": ["The mean ε₁ first rises through zero at 5.60 eV, but with an ε₂ of 2.2 that is too damped to count as a plasmon. With such a loss a zero counts only if its width is under a fifth of its energy, and this one's width is 5.19 eV. The lowest zero that is sharp, or has little loss, is the plasmon at 9.63 eV. By axis, the lowest plasmons are: 4.81 eV across c and none under 8 eV (a zero at 0.54 eV is too damped) along c.", "Up to 8 eV, the mean ε₂ of the transitions between bands has a local peak of 3.3 at 6.5 eV. It is already over 1 at 0.3 eV, the lowest energy that is looked at, so no onset is given. A clear window, in which it stays under 1 just above the plasmon, is looked for only where the plasmon lies under 5 eV.", "At 633 nm, by axis, ε is −5.3 + 11i across c and 0.37 + 13i along c. Depending on the polarisation, it reflects 56% across c and 45% along c, a contrast of 11 points.", "Between 0.5 and 5 eV, a small sphere of it in water absorbs with its most prominent peak at 4.28 eV, where its cross-section for each volume is 141 μm² per μm³ and ε is −3.9 + 2.2i for the polarisation that absorbs most. The sphere's plasmon needs ε₁ near −3.5 and a small ε₂.", "From 4.81 eV to 6.47 eV, ε₁ is negative for one polarisation and positive for another, and that is the widest of several such stretches. But to count as hyperbolic it has to be larger in size than ε₂ in both, and no such range is 0.05 eV wide. Within that stretch it comes nearest at 5.04 eV, where ε is 0.70 + 2.2i across c and −1.7 + 1.9i along c."]}, "run_times": {"this_property": ["r²SCAN single point with independent-particle optics (5 atoms, 320 k-points, 80-point k-mesh for the optics, 102 bands, k·p interpolation between the k-points): 33 s on 4 vCPUs (AMD EPYC)."]}}